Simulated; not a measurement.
{"formula": "C12H10BiCl3N2", "space_group": "P-1", "property": "refractive index and optical absorption", "method": {"name": "r²SCAN+rVV10 by independent particles, moved to HSE06's gap, without excitons, local fields, phonons or spin–orbit coupling", "program": "dft", "known_error": "In our tests on 54 crystals with direct gaps over 1.2 eV, it missed the refractive index measured below the gap by 3% on average, while Abbe numbers were about a quarter too high, and absorption near the edge was often only half the measured."}, "notes": ["Local fields would lower the index and the absorption most for light polarised perpendicular to its chains. If p, d or f levels of Bi form a band edge, spin–orbit coupling mixes them, which can shrink the spread between polarisations.", "The onsets share the error of HSE06's gap. In our tests on 150 semiconductors to which it gave 1 to 4 eV, HSE06 missed the measured gap by 0.3 eV on average, and was up to about 1 eV too narrow in ionic ones.", "Coordinates of k are in the reciprocal axes of the conventional cell."], "caution": "The crystal's structure or ground state is in some doubt; see the notes after the results.", "structure": {"cell": {"a": 8.786, "b": 9.181, "c": 9.752, "alpha": 75.25, "beta": 64.61, "gamma": 73.96}, "sites": [["N", "2i", 0.1056, 0.1509, 0.2017], ["N", "2i", 0.2573, 0.2231, 0.7334], ["H", "2i", 0.0508, 0.6669, 0.8769], ["H", "2i", 0.1043, 0.5291, 0.1122], ["H", "2i", 0.1533, 0.396, 0.5976], ["H", "2i", 0.27, 0.983, 0.2851], ["H", "2i", 0.3023, 0.5895, 0.5982], ["H", "2i", 0.327, 0.5934, 0.1438], ["H", "2i", 0.3748, 0.0637, 0.8676], ["H", "2i", 0.4367, 0.1603, 0.2824], ["H", "2i", 0.4639, 0.76, 0.1228], ["H", "2i", 0.4762, 0.6626, 0.6869], ["C", "2i", 0.0592, 0.3007, 0.1555], ["C", "2i", 0.1454, 0.4085, 0.1499], ["C", "2i", 0.2398, 0.1046, 0.2444], ["C", "2i", 0.2391, 0.3668, 0.6583], ["C", "2i", 0.2846, 0.3624, 0.1961], ["C", "2i", 0.3228, 0.4737, 0.6589], ["C", "2i", 0.3318, 0.2051, 0.2434], ["C", "2i", 0.3639, 0.1812, 0.8085], ["C", "2i", 0.3689, 0.4783, 0.1954], ["C", "2i", 0.4318, 0.4327, 0.7392], ["C", "2i", 0.4531, 0.2805, 0.8137], ["C", "2i", 0.4858, 0.4519, 0.2579], ["Bi", "2i", 0.0767, 0.0388, 0.7574], ["Cl", "2i", 0.0584, 0.7609, 0.4166], ["Cl", "2i", 0.1979, 0.8308, 0.9813], ["Cl", "2i", 0.3284, 0.8968, 0.5516]], "relaxed_in": "r²SCAN+rVV10", "starting_structure": "a measured one from the Crystallography Open Database"}, "values": {"refractive_index_at_long_wavelengths": 1.99, "electronic_permittivity": 3.95, "refractive_index_at_589_nm": 2.11, "refractive_index_at_589_nm_by_polarisation": {"at 46° from c": 1.78, "at 44° from b": 2.06, "at 28° from a": 2.43}, "birefringence_at_long_wavelengths": 0.475, "birefringence_at_589_nm": 0.656, "abbe_number": 8.7, "onset_of_direct_absorption_at_1_per_μm_eV": 3.18, "onset_above_band_gap_eV": 0.05, "onset_of_direct_absorption_at_10_per_μm_eV": 3.19, "direct_absorption_at_589_nm_per_μm": 0, "efficiency_of_an_ideal_solar_cell_0.5_μm_thick_by_direct_absorption_percent": 2.9}, "ground_state": {"method": "r²SCAN+rVV10", "program": "dft", "energy_above_hull_meV_per_atom": 211, "magnetic_order": "none"}, "notes_on_the_results": {"notes": ["Every transition is moved up by 0.66 eV, which makes the least direct gap 3.18 eV, as in HSE06. The band gap in HSE06 is 3.13 eV, and without phonons nothing is absorbed between the two.", "The transition across r²SCAN+rVV10's least direct gap, at the zone-boundary point k = (0, 0, 0.5), is allowed: its Kane energy 2|p|²/m is 1.87 eV, as a mean over polarisations.", "Some polarisation reaches 1 per μm at 3.18 eV, and at 4.01 eV all of them do, a spread of 0.83 eV. The first polarisation lies at 32° from a and the last at 36° from c, 55° apart.", "Up to 10 eV, the mean ε₂, smoothed, has peaks of 4.8 at 3.6 eV, 5.0 at 6.1 eV and 5.3 at 7.0 eV.", "Sunlight (AM1.5G) offers 1.2 mA/cm² above the band gap of 3.13 eV, of which a film 500 nm thick on a mirror, with no reflection at its front, absorbs 1.1 by direct transitions. With only the radiative loss of a perfect absorber with that gap, a film's efficiency would be 2.9%.", "The remaining notes are on the crystal's structure and ground state.", "Spin–orbit coupling narrows the gap in r²SCAN+rVV10 little, if at all. In our tests on such compounds of Pb, Bi or Po, that gap was typically 20 to 30% narrower than HSE06's, which may itself be too wide."]}, "run_times": {"this_property": ["HSE06 single point with band energies (56 atoms, 18 k-points, bands at 6 k-points): 48 s on 32 vCPUs (AMD EPYC).", "r²SCAN+rVV10 single point with independent-particle optics, 2 runs (56 atoms, 36 k-points): 51 s (1 k-point for the optics, 83 empty bands) and 7.8 min (152 empty bands) on 16 vCPUs (AMD EPYC).", "Together these used 2.7 vCPU-hours."]}}